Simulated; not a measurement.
{"formula": "ZrNbRu2", "space_group": "P4/mmm", "property": "magnetic ground state among collinear orders", "method": {"name": "r²SCAN", "program": "dft", "known_error": "On metals with no moment on V to Ni or in an f shell in our tests, it told rightly whether a magnet has a net moment or is an antiferromagnet in 4 of 7, gave moments to 7 of 18 that have no magnetic order, and made weak magnets' moments several times too large. Its competing phases and elements may have used any of our builds. Put on one zero, their energies agreed within 0.13 meV per atom in nine of ten, but about one magnetic run in fifty ended in another state."}, "notes": ["The moments are spins alone, and a site's is that within a sphere whose radius is about 0.4 of its atom's shortest bond.", "The polarisation is averaged over about 0.1 eV."], "caution": "Some of these results are doubtful; see the notes after them.", "values": {"magnetic_order": "ferromagnetic", "kind_of_order_is_decided_in_this_method": false, "net_moment_μB_per_formula_unit": 0.35, "magnetisation_T": 0.061, "site_moments_μB": {"Zr": -0.03, "Ru": 0.21}, "spin_polarisation_at_fermi_level_percent": 49, "list_of_orders": [{"order": "parallel spins", "energy_meV_per_magnetic_atom": 0}, {"order": "spins opposed in half of the Ru–Ru pairs at 3.19 Å", "energy_meV_per_magnetic_atom": 3.2}, {"order": "no moments", "energy_meV_per_magnetic_atom": 5.1}]}, "structure": {"cell": {"a": 3.188, "c": 6.501}, "sites": [["Zr", "1a", 0, 0, 0], ["Nb", "1b", 0, 0, 0.5], ["Ru", "2h", 0.5, 0.5, 0.2591]], "relaxed_in": "r²SCAN", "starting_structure": "a calculated one from the Alexandria database"}, "ground_state": {"method": "r²SCAN", "program": "dft", "energy_above_hull_meV_per_atom": 56}, "notes_on_the_results": {"notes": ["By their coarse meshes of k-points, the list's energies can be several meV off.", "The magnetic order is undecided, since the lowest states are too close to rank with confidence. One of them has no moments, and the values are for another. DFT often gives a metal weak moments that the real one lacks, so this one's may not be real.", "This is the lowest state found from 13 collinear starts. The list's distances and energies, per Ru, are from rougher runs with fewer k-points, on the structure relaxed from parallel spins. With the two compared states relaxed and with the full k-points, the best other state, which has no moments, lies 2.9 meV per Ru higher."]}}